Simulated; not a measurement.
{"formula": "Sc3Co6P5", "space_group": "Pmmn", "property": "Bader charges", "method": {"name": "r²SCAN, with Bader's analysis of the density", "program": "our DFT code", "known_error": "In our tests on over 100 crystals, our DFT code's and VASP's mean charges of an element differed by 0.01 e in the median, and by about 0.3 e at most, in perchlorates, where our DFT code's match a calculation with all the electrons."}, "notes": ["Sites are numbered by element in the order of the structure's list, and are given only where an element's atoms differ by 0.05 e or more.", "A Bader charge is not an oxidation state: in a salt it's usually smaller, and in an alloy it also counts how the atoms share the space.", "Our own script averages the atoms' charges, and gives any maximum of the density on a bond between two like atoms of a non-metal or metalloid to those atoms.", "Electrons between the atoms, as in an electride, count as an atom's unless the density has a maximum there.", "The remaining notes are on the crystal's structure and ground state.", "r²SCAN puts the magnetic metals Cr, Fe and Co too low in energy beside many of their compounds, so one that has been made can seem unstable, most of all where that element is among its competing phases.", "r²SCAN can give a metal moments that are too large, or that the real one lacks, and can choose the wrong order."], "values": {"mean_charges_e": {"Sc": 1.62, "Co": -0.08, "P": -0.88}, "charges_of_unlike_sites_e": {"Co1": -0.22, "Co2": -0.06, "Co3": -0.05, "Co4": -0.05, "P1": -1.0, "P2": -0.79, "P3": -0.9}, "mean_basin_volumes_Å3": {"Sc": 10.1, "Co": 11.4, "P": 16.1}}, "structure": {"origin_choice": 2, "cell": {"a": 3.61, "b": 11.228, "c": 8.837}, "sites": [["Sc", "2a", 0.25, 0.25, 0.2423], ["Sc", "4e", 0.25, 0.5925, 0.2543], ["Co", "2b", 0.25, 0.75, 0.0139], ["Co", "2b", 0.25, 0.75, 0.5215], ["Co", "4e", 0.25, 0.0804, 0.4895], ["Co", "4e", 0.25, 0.5543, 0.905], ["P", "2a", 0.25, 0.25, 0.6191], ["P", "4e", 0.25, 0.1307, 0.9755], ["P", "4e", 0.25, 0.5773, 0.6539]], "relaxed_in": "r²SCAN", "starting_structure": "a calculated one from the Alexandria database"}, "ground_state": {"method": "r²SCAN", "program": "our DFT code", "energy_above_hull_meV_per_atom": 48, "magnetic_order": "ferrimagnetic"}, "run_times": {"this_property": ["Our DFT code, r²SCAN single point with Bader charges (28 atoms, 240 k-points, spin-polarised): 3.1 min on 16 vCPUs (Intel Xeon)."]}}